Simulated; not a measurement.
{"formula": "Fe3RhPt4", "space_group": "Pmma", "property": "magnetic ground state among collinear orders", "method": {"name": "r²SCAN", "program": "dft", "known_error": "On metals of V to Ni other than oxides and halides in our tests, it told rightly whether a magnet has a net moment or is an antiferromagnet in 82 of 96, made strong magnets' net moments 14% too large on average, and gave moments to 13 of 22 that have no magnetic order. Its competing phases and elements may have used any of our builds. Put on one zero, their energies agreed within 0.13 meV per atom in nine of ten, but about one magnetic run in fifty ended in another state."}, "notes": ["The moments are spins alone, and a site's is that within a sphere whose radius is about 0.4 of its atom's shortest bond.", "A label such as Fe1 counts that element's sites, in the structure's order.", "The values with spin–orbit coupling rest on a further run, with no atom moved and the spins started along c. All the others leave it out.", "Moments that are too large can reverse the polarisation's sign, as they do in iron.", "r²SCAN puts the magnetic metals Cr, Fe and Co too low in energy beside many of their compounds, so one that has been made can seem unstable, most of all where that element is among its competing phases.", "In our tests r²SCAN made most magnetic metals' net moments too large, a few by over half. A weak moment can be several times too large, and even a large one may not be real."], "caution": "Some of these results are doubtful; see the notes after them.", "structure": {"cell": {"a": 8.839, "b": 5.429, "c": 4.7}, "sites": [["Fe", "2a", 0, 0, 0], ["Fe", "2e", 0.25, 0, 0.3297], ["Fe", "2f", 0.25, 0.5, 0.3257], ["Rh", "2b", 0, 0.5, 0], ["Pt", "4h", 0, 0.2479, 0.5], ["Pt", "4k", 0.25, 0.2512, 0.8393]], "relaxed_in": "r²SCAN", "starting_structure": "a calculated one from the Alexandria database"}, "values": {"magnetic_order": "ferromagnetic", "kind_of_order_is_decided_in_this_method": true, "net_moment_μB_per_formula_unit": 11.56, "magnetisation_T": 1.19, "site_moments_μB": {"Fe1": 3.27, "Fe2": 3.32, "Fe3": 3.36, "Rh": 0.67, "Pt1": 0.35, "Pt2": 0.37}, "spin_polarisation_at_fermi_level_percent": -16, "with_spin_orbit": {"sizes_of_spin_moments_μB": {"Fe": 3.32, "Rh": 0.64, "Pt": 0.36}, "net_spin_moment_μB_per_formula_unit": 11.55}, "without_it_on_the_same_k_points": {"sizes_of_spin_moments_μB": {"Fe": 3.33, "Rh": 0.69, "Pt": 0.37}, "net_spin_moment_μB_per_formula_unit": 11.7}, "list_of_orders": [{"order": "parallel spins", "energy_meV_per_magnetic_atom": 0}, {"order": "spins opposed in none of the Fe1–Fe2 pairs at 2.70 Å, none of the Fe2–Fe3 pairs at 2.71 Å, all of the Fe1–Fe2 pairs at 3.85 Å and all of the Fe3–Fe3 pairs at 4.71 Å", "energy_meV_per_magnetic_atom": 52}, {"order": "spins opposed in none of the Fe1–Fe2 pairs at 2.70 Å, half of the Fe2–Fe3 pairs at 2.71 Å, none of the Fe1–Fe2 pairs at 3.85 Å and none of the Fe3–Fe3 pairs at 4.71 Å", "energy_meV_per_magnetic_atom": 98}, {"order": "spins opposed in all of the Fe1–Fe2 pairs at 2.70 Å, none of the Fe2–Fe3 pairs at 2.71 Å, none of the Fe1–Fe2 pairs at 3.85 Å and all of the Fe3–Fe3 pairs at 4.71 Å", "energy_meV_per_magnetic_atom": 109}]}, "ground_state": {"method": "r²SCAN", "program": "dft", "energy_above_hull_meV_per_atom": 28}, "notes_on_the_results": {"notes": ["By their coarse meshes of k-points, the list's energies can be several meV off.", "The polarisation is averaged over about 0.1 eV, and is negative since it favours the minority spin.", "This is the lowest state found from 26 collinear starts. The list's distances and energies, per Fe, are from rougher runs with fewer k-points, on the structure relaxed from parallel spins. With the two compared states relaxed and with the full k-points, the best other state lies 45 meV per Fe higher. The list leaves out further states, from +105 up."]}}